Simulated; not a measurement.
{"formula": "La2CuAu3Ge4", "space_group": "P-4m2", "property": "plasma frequency and Fermi velocity", "method": {"name": "r²SCAN", "program": "The DFT code and BoltzTraP2 26.3.1", "known_error": "In our tests on 28 metals, its plasma frequencies missed the measured ones by 13% in the median and were mostly too high, most of all in the magnets Fe and FeSn, at 1.7 and 2.6 times the measured."}, "notes": ["BoltzTraP2 interpolated the bands from 1650 irreducible k-points. The sums over the Fermi surface are at 300 K, without spin–orbit coupling. The plasma frequency is Drude's, unscreened. All electrons are taken to have one mean free path λ, which isn't calculated. Correlations that make electrons heavier are left out."], "values": {"plasma_frequency_eV": 4.15, "rms_fermi_velocity_1e5_m_per_s": 6.18, "resistivity_times_mean_free_path_1e-16_ohm_m2": 19.6, "lowest_plasma_frequency_eV": 3.26, "highest_plasma_frequency_eV": 4.52, "resistivity_times_mean_free_path_along_best_axis_1e-16_ohm_m2": 16.4, "resistivity_times_mean_free_path_along_worst_axis_1e-16_ohm_m2": 31.9}, "structure": {"cell": {"a": 4.41, "c": 10.511}, "sites": [["La", "2g", 0, 0.5, 0.2423], ["Cu", "1a", 0, 0, 0], ["Au", "1b", 0.5, 0.5, 0], ["Au", "2g", 0, 0.5, 0.6334], ["Ge", "1c", 0.5, 0.5, 0.5], ["Ge", "1d", 0, 0, 0.5], ["Ge", "2g", 0, 0.5, 0.8739]], "relaxed_in": "r²SCAN", "starting_structure": "a calculated one from the Alexandria database"}, "ground_state": {"method": "r²SCAN", "program": "dft", "energy_above_hull_meV_per_atom": 17, "magnetic_order": "none"}, "notes_on_the_results": {"notes": ["The plasma frequency is 4.52 eV in the ab plane and 3.26 along c, with a root mean square of 4.15. On their own k-mesh, these sums have 0.35 states per eV and atom at the Fermi level.", "The resistivity times λ is 16.4 × 10⁻¹⁶ Ω m² in the ab plane and 31.9 along c, with a harmonic mean of 19.6."]}, "run_times": {"this_property": ["r²SCAN single point with band energies (10 atoms, 256 k-points, bands at 50 k-points): 42 s on 4 vCPUs (Intel Xeon).", "r²SCAN single point with band energies, 9 runs (10 atoms, 256 k-points): from 16 s (bands at 105 k-points) to 57 s (bands at 320 k-points) on 16 vCPUs, summing to 5.5 min.", "BoltzTraP2, band interpolation and Boltzmann transport, 5 runs (10 atoms, 5 bands): from 4 s (50 irreducible k-points) to 22 s (1,650 irreducible k-points) on 4 vCPUs (Intel Xeon), summing to 45 s.", "Together these used 95 vCPU-minutes."]}}